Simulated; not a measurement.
{"formula": "Cu2MnSnSe2S2", "space_group": "C2", "property": "magnetocrystalline anisotropy and orbital moments", "method": {"name": "r²SCAN with spin–orbit coupling, in the projected form, by second variation", "program": "dft", "known_error": "On insulators with first-row d³ or high-spin d⁵ ions in our tests, it missed the measured anisotropy by up to 0.35 meV per magnetic atom. On eight of those in the DFT code, second variation missed by up to 0.13 meV, which was half of that crystal's measured value, and gave the wrong sign for one with a tiny anisotropy. r²SCAN has no unique form for spins that can tilt. On 60 random magnets with small cells, in the DFT code but with older PAW data and coarser k-meshes, the spin–orbit part in its multicollinear form, which we trust less, differed from the projected form's by a median of 21%, and had the other sign for 6. In the projected form, second variation came within 10% of self-consistent runs for 56 of the 58 of those that had both."}, "notes": ["The anisotropy is for 0 K, and includes the dipolar energy. We haven't tested the orbital moments against measurements.", "The remaining notes are on the crystal's structure and ground state.", "r²SCAN can choose the wrong magnetic order, or give one to a crystal that really has none."], "caution": "Some of these results are doubtful; see the notes after them.", "structure": {"cell": {"a": 12.428, "b": 5.614, "c": 5.63, "beta": 116.69}, "sites": [["Cu", "4c", 0.2503, 0, 0.2788], ["Mn", "2a", 0, 0.4815, 0], ["Sn", "2b", 0, 0.0066, 0.5], ["Se", "4c", 0.138, 0.746, 0.8919], ["S", "4c", 0.1333, 0.2512, 0.3821]], "relaxed_in": "r²SCAN", "starting_structure": "a calculated one from the Open Quantum Materials Database"}, "values": {"anisotropy_constant_MJ_per_m3": 0.12, "anisotropy_energy_meV_per_magnetic_atom": 0.13, "easy_axis": "[0.55 0 1]", "hard_axis": "[−0.27 0 1]", "direction_is_clear_of_the_known_error": false, "orbital_moments_μB": {"spins along [0.55 0 1]": {"Mn": 0.011}, "spins along b": {"Mn": 0.007}}}, "ground_state": {"method": "r²SCAN", "program": "dft", "energy_above_hull_meV_per_atom": 25, "magnetic_order": "antiferromagnetic"}, "notes_on_the_results": {"notes": ["In the calculated order, spins are parallel out to 5.61 Å, and opposed in all of the Mn–Mn pairs at 5.63 Å and in none at 6.82 Å. The real crystal's pattern can be another.", "Spin–orbit coupling is added to the collinear state by second variation. In r²SCAN the spin moments within atomic spheres are Mn ±4.17 μB. Without spin–orbit coupling, and on a rough k-mesh, the gap is about 0.4 eV.", "The easiest direction comes out as [0.55 0 1]. Spins along b cost 0.128 meV per magnetic atom more, and along [−0.27 0 1], the hardest, 0.188. The barrier between the first two is K = 0.117 MJ/m³, to within about 0.001 from the k-points and their smearing. In our tests on insulators semilocal functionals have missed by as much as this K, so which direction is easiest is in some doubt.", "In meV per magnetic atom, the energy along b less that along [0.55 0 1] is made of +0.154 from spin–orbit coupling in second variation and −0.026 from the dipolar fields between the atoms (without a sample's shape). Half the change in each element's spin–orbit energy is Cu +0.003, Mn +0.077, Sn +0.027, Se +0.052, S −0.005. That splits what two elements cause together equally between them, and would add up to the first part if second order were exact.", "Orbital moments are means over a site's atoms, projected on orthogonalised (Löwdin) atomic orbitals, in second variation, and positive where parallel to the atom's spin.", "The dipolar part is summed over the spin density of the run without spin–orbit coupling. It leaves out each atom's field on itself, taking an atom to be all the points that lie nearest to it. With touching spheres as the atoms, it would be −0.027 meV per magnetic atom, in place of −0.026.", "In its projected form, r²SCAN sees the spin density only along the direction that is being tested, so a tilt of the spins away from that direction has no exchange field.", "The finest k-mesh has 480 points, with a smearing of 0.05 eV. The directions are compared by their free energies at that smearing. The PAW data and the cutoff, of 528 eV, are the defaults of the DFT code.", "The remaining notes are on the crystal's structure and ground state.", "Without a U, the gap in r²SCAN of a compound with moments on an open d shell can be several times too narrow."]}, "run_times": {"this_property": ["r²SCAN single point (16 atoms, 60 k-points, spin-polarised): 25 s on 8 vCPUs (Intel Xeon).", "NumPy and SciPy, dipolar sum over the spin density: 4 s on 8 vCPUs (Intel Xeon).", "r²SCAN single point with force-theorem magnetic anisotropy, continued from the converged state, 2 runs (16 atoms, 60 k-points, spin-polarised): 70 s and 4.6 min (480-point k-mesh for the non-self-consistent bands) on 8 vCPUs (Intel Xeon).", "Together these used 50 vCPU-minutes."]}}